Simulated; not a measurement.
{"defect": "a vacancy of O", "place": "7.0 Å from the electrode's outer plane at interface 1, in the amorphous HfO₂", "stack": "amorphous HfO₂ between TiN(001) electrodes", "series": ["A vacancy of O, in a stack of amorphous HfO₂ between TiN(001) electrodes, by its depth"], "model": "The clean cell has 289 atoms and an area of 116 Å², with sides of 10.8 and 10.8 Å. It repeats the electrode and the oxide with no vacuum, so it's a shorted capacitor with two interfaces, whose outer planes of metal are 18.8 Å apart. The electrode is 5 atomic planes of rock-salt TiN(001). It has r²SCAN's lattice. The oxide has its exact formula, with no further oxygen for the electrode. So thin a glass lies partly in layers along the electrodes. The learned potential PET-MAD melted the oxide and cooled it over 19 ps to its bulk's density, with springs that kept the electrode whole and the layers from mixing. r²SCAN took the lowest of 3 such stacks, tried 14 local disturbances on it (none of the last round lowered it by over 0.06 eV), and relaxed its atoms and period. It is one model, and a real interface has many structures. A barrier comes from a straight line through the oxide's inner potentials, extended towards the metal, though in a glass they can bend. ", "method": "Plane-wave PAW DFT, with waves that fade out about a cutoff of 510 eV and end at 561, a shifted 2×2×1 k-mesh and 0.2 eV of Gaussian smearing, extrapolated to none. The meta-GGA r²SCAN and the screened hybrid HSE06 each relaxed all the atoms, and the meta-GGA LAK is a single point on r²SCAN's structures. Each functional's last run had a search for lower electronic states, and a free spin unless a note says otherwise. A hybrid gives the oxide the widest gap of these, and is the least suited to the metal. The learned potential PET-MAD relaxed 9 starts at this site. r²SCAN relaxed 1 of the resulting forms and the unrelaxed site, and then the lowest with its ions moved as for a higher and a lower charge. HSE06 began from r²SCAN's lowest, from any near rival of another charge, from the unrelaxed site, and with those moves if a level lay near the Fermi level. Before r²SCAN's lowest form was chosen, another learned potential relaxed 64 distortions of the best so far, and r²SCAN relaxed 1 of the new forms that it gave. The lattice is the clean stack's. Every formation energy includes r²SCAN's step to a 4×4×1 mesh, which is −0.01 eV. The oxide's band edges are its bulk's in the same functional, lined up by the potential at its inner atoms. A glass's lie in the tails of its bands. The cell is neutral, so any charge on the defect comes from the electrodes, whose Fermi level sets it. Every value is for this cell's 8.6 × 10¹³ defects per cm², with no correction to a lone defect. Inside the oxide that density favours smaller charges, lowers a positive defect's levels and raises a negative one's. No value has vibrations or temperature.", "known_errors": "Against 10 measured barriers for electrons, in stacks with stoichiometric interfaces, HSE06 was 1.34 eV off on average (42% of their size), mostly too low. That failed our check, as it did no better between like cases than predicting no change. Against 8 measured barriers for electrons, in stacks with oxidised interfaces, HSE06 was 0.80 eV off on average (25% of their size), mostly too low. That failed our check, as it did no better between like cases than predicting no change. A defect's shift of the barrier had the measured sign in 9 of 9 cases in HSE06, as a median over sites, though 7 of those medians were under 0.1 eV. No formation energy or size of a shift was checked. Where this model's barriers differ from a real gate's, a defect inside the oxide can take another charge there, and its energy differs by about its charge times that. In r²SCAN, doubling the cell's area (at one k-point) lowered the formation energies of charged defects inside the oxide by 0.07 to 0.21 eV in HfO₂ (four cases, averaging 3.5% of their mean size) and by 0.4 to 0.5 eV in SiO₂ (three, 23%). It moved two in amorphous Al₂O₃ by −0.1 and +0.7 eV, the second of which had rebuilt the small cell's glass, and two at an interface by up to 0.06 eV. A harder search, from other random starts, agreed within 0.02 eV in 22 of 23 sampled cases, and lowered one O vacancy in a glass by 1.4 eV (23%). Both used only PET-MAD. Further starts from another learned potential lowered 5 of 50 cases by over 0.1 eV, by a median of 0.4 eV (19%) and up to 4.8, and the method says whether this case had those. No search annealed, so a lower form can still be missed, above all in a glass.", "notes": ["In r²SCAN the bonding also changed over 5 Å from the defect (O223–Hf224), which is particular to this model, and the bands' shifts include that dipole."], "conventions": "A formation energy exchanges atoms with O₂ molecules. Edges and peaks count from the Fermi level, and the near atoms' places from the defect, with z rising through the oxide from interface 1 to 2. The barrier runs from the Fermi level to the oxide's conduction edge, and HSE06's is for its own relaxed stack. The bands' shift fades towards a far electrode because the two are shorted. A peak is one in the density of Kohn–Sham states on the oxide's atoms near the defect, between −5 and +2.8 eV, and isn't a charge transition level. An orbital of both spins that lay wholly on those atoms would count as two states. The defect's charge state counts from the clean site, and is inferred from the count of electrons, the spin and the electrode's gain of Bader electrons, where those agree. Other charge states are given if they were found within 0.7 eV in r²SCAN, or 0.35 in HSE06. The electrode's gain is a tenth to four fifths of the charge, since the oxide's polarisation offsets part of it, and its outer layer can take part. The energy of moving this site's O atom elsewhere is the vacancy's formation energy plus that of the O in its new place, in a separate cell with r²SCAN's structure, so the two don't interact. A negative scavenging energy means that the electrode's interior would take it. An O that is added at the interface often takes another's site and pushes that one along it or into the oxide, so its energy depends on this model's structure.", "the_site_in_the_clean_stack_in_r²SCAN": [{"atom": "O207", "bonds_angstrom": ["Hf 2.08", "Hf 2.12", "Hf 2.16"], "bader_charge": -1.37}], "formation_energy_eV": {"HSE06": 6.5, "LAK": 6.69, "r²SCAN": 6.79}, "inferred_charge_state": {"HSE06": "0", "LAK": "0", "r²SCAN": "0"}, "scavenging_energies_eV": {"between the electrode's inner atoms": {"HSE06": 8.17, "LAK": 8.59, "r²SCAN": 8.38}, "in a vacancy of N that the electrode already has": {"HSE06": 2.48, "LAK": 2.17, "r²SCAN": 2.15}}, "electron_barrier_of_the_clean_interface_eV": {"HSE06": 1.36, "LAK": 1.04, "r²SCAN": 1.04}, "agreement_of_the_functionals": {"formation_energy": "the same sign in all, with a spread of 0.29 eV, or 4% of its mean size"}, "relaxed_structure": {"HSE06": {"bonds_angstrom": {"Hf205": {"O220": 2.08, "O148": 2.08, "O158": 2.1, "O200": 2.31, "O173": 2.32, "O201": 2.35, "O178": 2.73}, "Hf138": {"O280": 2.04, "O214": 2.05, "O279": 2.06, "O226": 2.1, "O169": 2.26, "O149": 2.34}, "Hf187": {"O194": 1.97, "O279": 2.03, "O178": 2.03, "O172": 2.07, "O276": 2.08}}, "distances_across_the_vacancy_angstrom": {"Hf138–Hf187": {"now": 3.29, "clean": 3.27}, "Hf205–Hf187": {"now": 3.48, "clean": 3.49}, "Hf205–Hf138": {"now": 4.13, "clean": 4.04}}, "largest_move_of_a_host_atom_angstrom": {"within 5 Å": 0.08, "beyond": 0.05}, "near_atoms_angstrom": {"Hf205": [0.44, 1.33, -1.58], "Hf187": [-1.67, 0.73, 1.13], "Hf138": [0.48, -1.77, 1.15], "O279": [-1.38, -1.16, 1.82], "O201": [2.48, 0.65, -0.64], "O276": [-2.67, -0.31, -0.37], "O178": [-1.69, 2.29, -0.17], "O280": [1.11, -0.47, 2.6], "O214": [1.86, -2.2, -0.3], "Hf219": [-1.7, -1.65, -1.67], "O226": [-0.69, -2.81, -0.24], "O200": [-1.11, 0.05, -2.71], "O220": [1.36, -0.16, -2.7], "O172": [-0.5, 2.07, 2.18], "O173": [0.68, 3.08, -0.08], "Hf275": [2.86, -1.09, -1.73], "O244": [-0.01, -2.39, -2.73], "O158": [-0.69, 2.8, -2.57], "O148": [1.95, 2.47, -2.45], "O194": [-3.33, 0.86, 2.18], "O169": [-0.57, -3.24, 2.51], "O149": [2.08, -3.07, 2.24]}}, "r²SCAN": {"bonds_angstrom": {"Hf205": {"O148": 2.08, "O220": 2.08, "O158": 2.13, "O173": 2.23, "O201": 2.27, "O200": 2.35}, "Hf138": {"O280": 2.02, "O214": 2.03, "O279": 2.09, "O201": 2.18, "O226": 2.21}, "Hf187": {"O194": 1.94, "O279": 2.02, "O178": 2.03, "O276": 2.05, "O172": 2.06}}, "distances_across_the_vacancy_angstrom": {"Hf138–Hf187": {"now": 3.13, "clean": 3.27}, "Hf205–Hf187": {"now": 3.58, "clean": 3.49}, "Hf205–Hf138": {"now": 3.4, "clean": 4.04}}, "new_bonds_between_host_atoms_angstrom": {"Hf138–O201": 2.18, "O223–Hf224": 2.37, "O240–Hf275": 2.82}, "broken_bonds_angstrom": {"Hf138–O149": 2.95, "Hf138–O169": 3.24, "O148–Hf258": 2.96, "O201–Hf224": 3.31}, "largest_move_of_a_host_atom_angstrom": {"within 5 Å": 0.81, "beyond": 0.39}}}, "electrons": {"HSE06": {"oxide_edges_nearest_the_defect_in_the_clean_stack_eV": {"valence": -4.29}, "those_edges_as_the_layer_of_defects_shifts_them_eV": {"valence": -4.28}, "peaks_that_it_adds_in_that_gap": [{"eV": -0.99, "state": "filled", "states_on_the_near_atoms": 1.8, "mostly_on": ["Hf205", "Hf138", "Hf187"]}], "bader_electrons_gained_by_the_electrode": 0.01, "bader_charges": {"Hf205": 2.41, "Hf138": 2.35, "Hf187": 2.33}, "their_changes_from_the_clean_stack": {"Hf205": -0.38, "Hf138": -0.41, "Hf187": -0.43}, "spin_on_the_near_atoms_muB": 0.0, "shift_of_the_oxide's_bands_eV_by_distance_from_that_interface": {"4 Å": 0.01, "7 Å": 0.0, "10 Å": 0.0, "12 Å": 0.0, "15 Å": -0.01}}, "LAK": {"oxide_edges_nearest_the_defect_in_the_clean_stack_eV": {"valence": -3.65}, "those_edges_as_the_layer_of_defects_shifts_them_eV": {"valence": -3.68, "conduction": 0.9}, "peaks_that_it_adds_in_that_gap": [{"eV": -1.23, "state": "filled", "states_on_the_near_atoms": 1.8, "mostly_on": ["Hf138", "Hf205", "Hf187"]}], "bader_electrons_gained_by_the_electrode": 0.02, "bader_charges": {"Hf205": 2.52, "Hf138": 1.9, "Hf187": 2.61}, "their_changes_from_the_clean_stack": {"Hf205": -0.27, "Hf138": -0.86, "Hf187": -0.16}, "spin_on_the_near_atoms_muB": 0.0, "shift_of_the_oxide's_bands_eV_by_distance_from_that_interface": {"4 Å": 0.02, "7 Å": -0.04, "10 Å": 0.11, "12 Å": 0.06, "15 Å": 0.02}}, "r²SCAN": {"oxide_edges_nearest_the_defect_in_the_clean_stack_eV": {"valence": -3.5}, "those_edges_as_the_layer_of_defects_shifts_them_eV": {"valence": -3.53, "conduction": 0.92}, "peaks_that_it_adds_in_that_gap": [{"eV": -1.04, "state": "filled", "states_on_the_near_atoms": 1.8, "mostly_on": ["Hf138", "Hf205", "Hf187"]}], "bader_electrons_gained_by_the_electrode": 0.03, "bader_charges": {"Hf205": 2.46, "Hf138": 1.93, "Hf187": 2.54}, "their_changes_from_the_clean_stack": {"Hf205": -0.28, "Hf138": -0.78, "Hf187": -0.17}, "spin_on_the_near_atoms_muB": 0.0, "shift_of_the_oxide's_bands_eV_by_distance_from_that_interface": {"4 Å": 0.02, "7 Å": -0.04, "10 Å": 0.1, "12 Å": 0.06, "15 Å": 0.02}}}, "run_times": ["search of the defect's forms with the learned potential PET-MAD, 5 runs (288 to 290 atoms): 112 to 449 s each on 16 vCPUs (AMD EPYC, Intel Xeon).", "relaxation with r²SCAN, 18 runs (288 to 290 atoms): 139 to 682 s each on 16 vCPUs (AMD EPYC, Intel Xeon).", "single point with r²SCAN, 13 runs (288 to 290 atoms): 280 to 1,464 s each on 32 vCPUs (AMD EPYC, Intel Xeon).", "relaxation with r²SCAN, 5 runs (288 atoms): 562 to 2,807 s each on 32 vCPUs (AMD EPYC, Intel Xeon).", "relaxations with a learned potential, and not DFT, 5 runs (288 to 290 atoms): 8 to 14 s each on one shared H100.", "single point with HSE06, 7 runs (288 to 290 atoms): 246 to 658 s each on one H200.", "relaxation with HSE06, 5 runs (288 to 289 atoms): 55 to 137 s each on one H200.", "single point with HSE06 (289 atoms): 296 s on one H100.", "single point with LAK, 7 runs (288 to 290 atoms): 697 to 1,123 s each on 32 vCPUs (AMD EPYC, Intel Xeon).", "survey of an interstitial's places with the learned potential PET-MAD, 2 runs (290 atoms): 71 to 155 s each on 16 vCPUs (Intel Xeon).", "single point with PBEsol, 5 runs (288 to 290 atoms): 436 to 638 s each on 32 vCPUs (AMD EPYC)."]}